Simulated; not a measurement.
{"step": "H2O* + Cl* → HCl* + OH*", "face": "RuAl(100)", "about": "Part of a network of reactions for the thermal atomic layer deposition of RuAl on itself. The slab was cut from the crystal at rev-vdW-DF2's lattice (a = 2.993 Å), and is 8.8 Å thick, with its lowest 57% of atoms held and Al outermost. In rev-vdW-DF2 it had the lowest surface energy of 8 endings of 5 low-index faces that aren't polar, each in its smallest cell, at chemical potentials midway between those of the film's equilibria with its two neighbouring solids. In rev-vdW-DF2's tests of this slab with Cl, CO and an adatom, a finer k-mesh than the energies' moved an energy of adsorption by up to 0.02 eV (0.9%), a wider cell (where the site was the same) by 0.02 eV (0.9%), and more held layers by 0.02 eV (1.2%), where the percentages are of those energies' mean size.", "method": "Plane-wave PAW DFT in our DFT code. rev-vdW-DF2 made the structures and vibrations, from starts that learned potentials proposed, and r²SCAN+rVV10, optB88-vdW and RPBE are single points on those structures. optB88-vdW is close kin to rev-vdW-DF2, so their agreement shows little, and RPBE has no dispersion, so it binds large fragments too weakly. A star marks what is adsorbed. Each fragment is alone in its cell on a clean face, where a film that grows is crowded and rough. Energies are electronic, with no zero-point energy unless they say so. The slab is Al48Ru36, with its lowest 48 atoms held, in a cell of 1.07 nm² by 27.5 Å, with a dipole correction. Its k-mesh is 2×2 shifted for structures and 3×3 for energies, which are extrapolated from a Gaussian smearing of 0.2 eV. Each energy had a search for lower electronic states. rev-vdW-DF2's also tested for a magnet, and the other methods have spin only where it found one. Wavenumbers are with the slab held still, so by the reduced mass the stretch of a bond to one of its atoms is too low, by up to about half where that atom is much the lighter. Reactants and products are each at their lowest found, and apart, from runs that aren't among those timed here. Atoms count as bonded within 1.22 times the sum of their covalent radii plus 0.1 Å, and hollows of different stacking aren't told apart.", "search": "The learned potential PET-MAD began 18 scans and 40 guesses with the bonds half made, and refined the lowest, which it also tried at 24 other places. Another learned potential climbed from 32 copies of the lowest tops. DFT tried 3 of the lowest paths, and a lower one may exist. Moves between sites and conformers are taken to be faster than the step. One calculator jumped between all these structures, which is the likely cause of any warning on its trajectory's energy.", "known_errors": ["Against 15 barriers of small molecules on Ru, Rh, Ir and NiAl, derived from measurements (three are those of functionals that match molecular beams, one of them RPBE), the mean absolute error was 0.41 eV (46% of the mean size) in rev-vdW-DF2, 0.50 (55%) in r²SCAN+rVV10, 0.35 (39%) in optB88-vdW and 0.16 (18%) in RPBE. On average rev-vdW-DF2 put the 7 from the gas 0.56 eV (77%) too low, the 5 splittings on the surface 0.29 eV (31%) too low and the 3 recombinations 0.28 eV (22%) too high. In rev-vdW-DF2, 29 differences between them of over 0.2 eV (0.87 on average) were 58% off, and 86% had the right sign. So rev-vdW-DF2 missed our pass mark (0.2 eV and 25%, with differences under 50% off and 85% right in sign). RPBE met it. Trends between faces are barely tested. No measured case had a halogen, a precursor or a large ligand, or was on Mo or a silicide.", "A random 162 steps were searched again on PET-MAD alone, about three times as hard and from another seed. In rev-vdW-DF2 its top was over 0.1 eV lower (about 14% of a typical barrier) in 24, and that much higher in 11. Only 10 of the lower ones were converged saddles that lead to the products, and those were at most 0.5 eV lower.", "As a test of the program alone, VASP made r²SCAN+rVV10 single points on the same structures for 1099 steps of smaller fragments without spin. Its barriers differed from our DFT code's by a mean 0.004 eV (0.6% of their mean size), and by at most 0.03."], "outcome": "The top is a saddle that was converged on DFT's forces, with a negative curvature along its mode. DFT relaxations from its two sides gave the structures before and after it. Those could stop at 0.05 eV/Å, so either may be a shelf and no true minimum.", "top_above_the_reactants_eV": {"rev-vdW-DF2": 0.94, "r²SCAN+rVV10": 1.04, "optB88-vdW": 0.92, "RPBE": 0.97, "range": "0.12 eV, 12% of their mean size (0.12 eV without RPBE)"}, "reaction_energy_eV": {"rev-vdW-DF2": 0.86, "r²SCAN+rVV10": 0.98, "optB88-vdW": 0.85, "RPBE": 0.89, "range": "0.13 eV, 15% of their mean size (0.13 eV without RPBE)", "signs": "agree"}, "rates": {"about": "By transition-state theory, at kT/h over the highest in free energy of the top and the two sides, with no tunnelling, diffusion or count of equivalent paths. Where two fragments meet, a constant is per site, and is to be multiplied by both coverages. The adsorbate's atoms vibrate harmonically on a rigid slab, with imaginary modes and those under 50 cm⁻¹ raised to that, which understates the entropy of what is loosely bound.", "°C": [200, 300, 400], "forward": {"rev-vdW-DF2_zero_point_change_to_the_top_eV": -0.13, "rev-vdW-DF2_prefactor_over_the_top_at_300_°C_per_s": "1.0e+13", "log10_rate_constant_per_s": {"rev-vdW-DF2": [4.2, 5.8, 6.9], "r²SCAN+rVV10": [3.2, 5.0, 6.2], "optB88-vdW": [4.5, 6.0, 7.1], "RPBE": [4.0, 5.6, 6.7], "range": [1.3, 1.0, 0.9], "range_without_RPBE": [1.3, 1.0, 0.9]}}, "backward": {"rev-vdW-DF2_zero_point_change_to_the_top_eV": 0.0, "rev-vdW-DF2_prefactor_over_the_top_at_300_°C_per_s": "1.2e+13", "log10_rate_constant_per_s": {"rev-vdW-DF2": [12.2, 12.4, 12.5], "r²SCAN+rVV10": [12.4, 12.6, 12.7], "optB88-vdW": [12.3, 12.5, 12.6], "RPBE": [12.2, 12.4, 12.5], "range": [0.2, 0.2, 0.2], "range_without_RPBE": [0.2, 0.2, 0.2]}}}, "in_rev-vdW-DF2": {"apart": {"H2O*": "O to 1 Al", "Cl*": "Cl to 1 Al", "HCl*": "no bond to the slab", "OH*": "O to 2 Al"}, "along_the_path": {"before": {"eV_against_the_top_on_the_structures_mesh": -1.45, "parting_O1–H2_Å": 1.02, "forming_H2–Cl4_Å": 1.97, "bonded": "O to 1 Al; Cl to 1 Al"}, "top": {"eV_against_the_top_on_the_structures_mesh": 0.0, "parting_O1–H2_Å": 2.75, "forming_H2–Cl4_Å": 1.31, "bonded": "O to 2 Al"}, "after": {"eV_against_the_top_on_the_structures_mesh": -0.1, "parting_O1–H2_Å": 3.44, "forming_H2–Cl4_Å": 1.36, "bonded": "O to 2 Al"}}, "at_the_top": {"bonds_to_the_slab_Å": {"O1–Al(s)": [1.97, 1.99]}, "own_bonds_Å": {"O1–H3": 0.98, "H2–Cl4": 1.31}, "bader_charge_e": -1.0, "bader_charges_e": {"O1": -1.46, "H2": 0.27, "H3": 0.53, "Cl4": -0.33}, "work_function_eV": {"clean": 3.36, "with_it": 3.5}, "largest_move_of_a_slab_atom_Å": 0.19, "wavenumbers_cm-1": "251i 23 41 55 173 206 234 385 482 815 2624 3586", "structure_Å": "O1 0.00 0.00 1.56; H2 2.57 0.34 2.47; H3 -0.44 -0.64 2.15; Cl4 2.93 1.34 3.23; Al(s) 1.10 -0.76 0.11; Al(s) -1.15 0.76 0.12"}}, "notes_on_the_results": {"doubts": ["The minimum just before the top, with the reactants side by side, lies 0.50 eV below them apart, so the barrier from there is that much higher."]}, "run_times": ["a search for a fragment's poses with the learned potential PET-MAD (87 atoms): 107 s on 16 vCPUs (AMD EPYC).", "a search for a step's saddles with the learned potential PET-MAD (88 atoms): 2,736 s on 16 vCPUs (AMD EPYC).", "rev-vdW-DF2 search for a saddle and its ends in our DFT code, with the learned potential PET-MAD choosing the steps, 2 runs (88 atoms): 509 to 1,302 s each on 16 vCPUs (AMD EPYC).", "rev-vdW-DF2 relaxation of a slab in our DFT code (84 atoms): 28 s on 16 vCPUs (AMD EPYC).", "rev-vdW-DF2 single point on a slab in our DFT code, with a search for lower electronic states, 3 runs (84 to 88 atoms): 16 to 405 s each on 16 vCPUs (AMD EPYC).", "r²SCAN+rVV10 single point on a slab in our DFT code, with a search for lower electronic states, 2 runs (84 to 88 atoms): 105 to 168 s each on 16 vCPUs (AMD EPYC).", "optB88-vdW single point on a slab in our DFT code, with a search for lower electronic states, 2 runs (84 to 88 atoms): 30 to 74 s each on 16 vCPUs (AMD EPYC).", "RPBE single point on a slab in our DFT code, with a search for lower electronic states, 2 runs (84 to 88 atoms): 25 to 52 s each on 16 vCPUs (AMD EPYC).", "searches for saddles and their ends with a learned potential, and not DFT (88 atoms): 27 s on one shared H100.", "rev-vdW-DF2 force constants of an adsorbate by finite differences in our DFT code (88 atoms): 415 s on 16 vCPUs (AMD EPYC)."]}